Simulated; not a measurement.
{"formula": "TiFeSi2", "space_group": "Immm", "property": "relaxed structure and formation energy", "method": {"name": "r²SCAN", "program": "dft", "known_error": "On magnetic metals in our tests, it missed measured formation enthalpies by 0.08 eV per atom and volumes by 2% on average. Its competing phases and elements may have used any of our builds. Put on one zero, their energies agreed within 0.13 meV per atom in nine of ten, but about one magnetic run in fifty ended in another state."}, "notes": ["A learned potential took the relaxation's first steps, and DFT finished it. No distortion of lower symmetry was looked for, except any that an order of spins or orbitals brings, so the crystal may be unstable against one.", "The hull is built from a list of measured and predicted phases of these elements, in the same method. Most of those were relaxed by a learned potential and then loosely by DFT, which in a few left the potential's cell as it was.", "In our tests the cohesive energies of 22 transition metals missed by 0.4 eV per atom on average, and a compound carries its elements' errors in proportion.", "The states at the Fermi level are averaged over about 0.1 eV.", "A label such as Ti1 counts that element's sites, in the structure's order.", "The formation energy is relative to ω-Ti (lower in r²SCAN than its usual form), ferromagnetic bcc Fe and diamond Si.", "r²SCAN puts the magnetic metals Cr, Fe and Co too low in energy beside many of their compounds, so one that has been made can seem unstable, most of all where that element is among its competing phases. In our tests, the formation energies of CoSb, Co₂P, Zr₂Co, HfCo₂, FeGe, FeSi and Cr₃Si lay about 0.1 to 0.2 eV per atom above measured ones, but those of Pt's alloys with Cr or Fe (CrPt₃, FePt, FePt₃ and Fe₃Pt) lay about as far below.", "r²SCAN can give a metal moments that are too large, or that the real one lacks, and can choose the wrong order."], "values": {"formation_energy_eV_per_atom": -0.568, "energy_above_hull_meV_per_atom": 0, "cohesive_energy_eV_per_atom": 5.24, "band_gap_eV": 0.0, "states_at_fermi_level_per_eV_per_atom": 0.43, "unenhanced_sommerfeld_coefficient_mJ_per_K2_per_mol_of_atoms": 1.01, "density_g_per_cm3": 5.21, "volume_Å3_per_atom": 12.75, "magnetic_order": "antiferromagnetic", "kind_of_order_is_decided_in_this_method": true, "net_moment_μB_per_formula_unit": 0.0, "dimensions_of_bonding": 3, "is_polar": false, "nearest_neighbours_Å": {"Fe–Si": 2.28, "Ti–Si": 2.58}, "neighbours": {"Ti1": "7 Si (2 at 2.64, 3 at 2.65 and 2 at 2.67 Å), 6 Fe (4 at 2.88 and 2 at 3.01 Å) and 4 Ti at 3.13 Å", "Ti2": "8 Si at 2.58 to 2.80 Å, 4 Fe (2 at 2.85 and 2 at 2.89 Å) and 3 Ti (1 at 3.05 and 2 at 3.13 Å)", "Fe1": "6 Si (2 at 2.28, 2 at 2.30 and 2 at 2.31 Å) and 6 Ti (4 at 2.89 and 2 at 3.01 Å) [icosahedron]", "Fe2": "6 Si (4 at 2.37 and 2 at 2.43 Å), 2 Fe at 2.45 Å and 4 Ti (2 at 2.85 and 2 at 2.88 Å) [icosahedron]", "Si1": "2 Fe at 2.30 Å, 2 Si at 2.37 and 2.53 Å and 6 Ti (4 at 2.63 and 2 at 2.64 Å)", "Si2": "2 Fe at 2.28 Å, 6 Si (1 at 2.35, 1 at 2.55 and 4 at 2.80 Å) and 4 Ti at 2.80 Å", "Si3": "4 Fe at 2.43 Å, 3 Ti (2 at 2.64 and 1 at 2.65 Å) and 6 Si (4 at 2.90 and 2 at 2.91 Å)", "Si4": "4 Fe at 2.37 Å, 4 Ti (2 at 2.58 and 2 at 2.67 Å) and 4 Si (2 at 2.85 and 2 at 2.91 Å) [distorted icosahedron]", "Si5": "3 Fe (1 at 2.31 and 2 at 2.37 Å), 6 Si (1 at 2.34 and 5 at 2.80 to 2.90 Å) and 3 Ti (1 at 2.65 and 2 at 2.68 Å) [distorted icosahedron]"}, "lowest_mixture_of_other_formulas": [{"formula": "FeSi2", "space_group": "Cmce", "share_of_atoms": 0.375, "formation_energy_eV_per_atom": -0.284, "structure_is_from": "the Materials Project"}, {"formula": "TiFeSi", "space_group": "P-62m", "share_of_atoms": 0.375, "formation_energy_eV_per_atom": -0.649, "structure_is_from": "the Materials Project"}, {"formula": "TiSi", "space_group": "Pnma", "share_of_atoms": 0.25, "formation_energy_eV_per_atom": -0.796, "structure_is_from": "the Materials Project"}], "energy_above_that_mixture_meV_per_atom": -20}, "measured": ["Measured on TiFeSi2 (Pbam): volume 13.05 Å³/atom (diffraction)."], "structure": {"cell": {"a": 4.899, "b": 7.632, "c": 16.369}, "sites": [["Ti", "4i", 0, 0, 0.1418], ["Ti", "8l", 0, 0.2658, 0.4067], ["Fe", "4g", 0, 0.2517, 0], ["Fe", "8k", 0.25, 0.25, 0.25], ["Si", "4e", 0.2579, 0, 0], ["Si", "4f", 0.2601, 0.5, 0], ["Si", "4i", 0, 0, 0.3034], ["Si", "4j", 0.5, 0, 0.2071], ["Si", "8l", 0, 0.3467, 0.1342]], "relaxed_in": "r²SCAN", "before_relaxation": {"source": "a calculated one from the Alexandria database", "space_group": "Immm", "cell": {"a": 4.986, "b": 7.575, "c": 16.361}, "sites": [["Ti", "4i", 0, 0, 0.1411], ["Ti", "8l", 0, 0.2651, 0.4057], ["Fe", "4g", 0, 0.2517, 0], ["Fe", "8k", 0.25, 0.25, 0.25], ["Si", "4e", 0.2585, 0, 0], ["Si", "4f", 0.2615, 0.5, 0], ["Si", "4i", 0, 0, 0.301], ["Si", "4j", 0.5, 0, 0.209], ["Si", "8l", 0, 0.345, 0.1366]]}}, "notes_on_the_results": {"notes": ["Another structure of this formula, a measured one (COD 9013807) in space group Pbam, lies 3 meV per atom above the crystal, which counts as a tie, and has nearly the same volume."]}, "run_times": {"relaxation_and_ground_state": ["The learned potential PET-OMat, first guess at the structure, which DFT may not use (24 atoms): 13 s on 4 vCPUs (AMD EPYC).", "r²SCAN single point (24 atoms, 36 k-points, spin-polarised): 44 s on 4 vCPUs (Intel Xeon).", "r²SCAN single point, 30 runs: from 8 s (24 atoms, 135 k-points, light settings) to 2.5 min (48 atoms, 120 k-points, spin-polarised, light settings) on 16 vCPUs, summing to 21 min.", "r²SCAN relaxation, 8 runs: from 16 s (24 atoms, 135 k-points, 6 steps) to 2.9 min (48 atoms, 72 k-points, spin-polarised, 7 steps) on 16 vCPUs (AMD EPYC), summing to 7.8 min.", "r²SCAN single point, 4 runs (spin-polarised, light settings): from 59 s (24 atoms, 135 k-points) to 2.2 min (48 atoms, 80 k-points) on 16 vCPUs, summing to 5.6 min.", "r²SCAN single point with band energies (48 atoms, 160 k-points, bands at 98 k-points, spin-polarised): 4.6 min on 16 vCPUs (Intel Xeon).", "Together these used 11 vCPU-hours."]}}